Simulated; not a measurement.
{"formula": "Zr6ON", "space_group": "P-31c", "property": "plasma frequency and Fermi velocity", "method": {"name": "r²SCAN", "program": "The DFT code and BoltzTraP2 26.3.1", "known_error": "In our tests on 28 metals, its plasma frequencies missed the measured ones by 13% in the median and were mostly too high, most of all in the magnets Fe and FeSn, at 1.7 and 2.6 times the measured."}, "notes": ["BoltzTraP2 interpolated the bands from 656 irreducible k-points. The sums over the Fermi surface are at 300 K, without spin–orbit coupling. The plasma frequency is Drude's, unscreened. All electrons are taken to have one mean free path λ, which isn't calculated. Correlations that make electrons heavier are left out."], "structure": {"cell": {"a": 5.66, "c": 10.459}, "sites": [["Zr", "12i", 0.0108, 0.3311, 0.1232], ["O", "2c", "1/3", "2/3", 0.25], ["N", "2b", 0, 0, 0]], "relaxed_in": "r²SCAN", "starting_structure": "a calculated one from the Alexandria database"}, "values": {"plasma_frequency_eV": 2.01, "rms_fermi_velocity_1e5_m_per_s": 2.05, "resistivity_times_mean_free_path_1e-16_ohm_m2": 26.9, "lowest_plasma_frequency_eV": 1.78, "highest_plasma_frequency_eV": 2.4, "resistivity_times_mean_free_path_along_best_axis_1e-16_ohm_m2": 20.1, "resistivity_times_mean_free_path_along_worst_axis_1e-16_ohm_m2": 32.5}, "ground_state": {"method": "r²SCAN", "program": "dft", "energy_above_hull_meV_per_atom": 0, "magnetic_order": "none"}, "notes_on_the_results": {"notes": ["The plasma frequency is 1.78 eV in the ab plane and 2.40 along c, with a root mean square of 2.01. On their own k-mesh, these sums have 0.66 states per eV and atom at the Fermi level.", "The resistivity times λ is 32.5 × 10⁻¹⁶ Ω m² in the ab plane and 20.1 along c, with a harmonic mean of 26.9."]}, "run_times": {"this_property": ["r²SCAN single point with band energies, 7 runs (16 atoms, 196 k-points): from 11 s (bands at 40 k-points) to 42 s (bands at 320 k-points) on 16 vCPUs (AMD EPYC), summing to 3.3 min.", "BoltzTraP2, band interpolation and Boltzmann transport, 4 runs (16 atoms): from 3 s (9 bands, 40 irreducible k-points) to 7 s (10 bands, 656 irreducible k-points) on 4 vCPUs (AMD EPYC), summing to 18 s.", "Together these used 53 vCPU-minutes."]}}